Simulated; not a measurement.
{"material": "amorphous Hf₁O₁.₇₁N₀.₁₉ on GaN", "family": "amorphous insulators on GaN and silicon carbide", "design": {"channel": "GaN", "host": "Hf", "guest": null, "share": 0.2, "nitrogen": 0.1}, "what": "one periodic stack of amorphous Hf₁O₁.₇₁N₀.₁₉ and GaN(0001), with two interfaces", "formula": "Ga120Hf37H18N128O71", "method": "Quenched from the melt with the learned potential PET-MAD, and partly relaxed in r²SCAN with the channel's inner planes held. The barriers use this stack's line-up, HSE06 edges for the channel, and dielectric-dependent PBE0 edges for the vibrating glass. The channel is two mirrored halves, whose backs are capped with hydrogen and face each other across a gap.", "check_against_measurements": {"summary": "Barriers for holes were compared with 18 photoemission values from three groups, mostly of simple oxides on GaN. A change of insulator within one group's values was 0.63 eV off, against 1.03 eV for predicting no change, but among the metal oxides alone it was hardly better than predicting no change. Barriers for electrons failed the same check (1.6 eV off, no better than no change), and oxynitrides, the interface's own dipole and the other properties are unchecked.", "properties": {"barrier for holes": {"bar": "missed, with an error in a change of 0.63 eV, where 0.5 was allowed and predicting no change gives 1.03", "least_change_taken_as_resolved": "0.65 eV"}}, "failed": {"barrier for electrons": "an error in a change of 1.63 eV, against a bar of 0.50 and 1.60 for predicting no change"}}, "known_limit": "Against 12 measured cases on GaN and SiC, ten of this method's conduction edges were within about 0.8 eV, as often high as low. MgO's was about 3 eV too low, and that of an oxide of Al and Ti 1.5 eV too high. So a change in the barrier for electrons between insulators was no better than predicting none.", "caveats": ["By our own rule, a cell is partly crystallised if its cations' strongest Bragg peak is over half a perfect crystal's. Glassy ones have 0.15 to 0.4 of it, and some lie between.", "The hybrid's gaps of these glasses can miss those of real films by about 2 eV either way. Silica's is 9.9 eV against a measured 8.9 (Afanas'ev and Stesmans, 2000), and MgO's barriers on GaN are 2.3 eV for holes and 0.1 for electrons, against a measured 1.2 and 2.8 (Supardan and colleagues, 2019)."], "against_photoemission": "This very pair wasn't compared. In the check's HfO₂ on GaN, the barrier for holes is 0.31 eV above the median of 2 series of measurements (whose values span 1.3 eV). Nitrogen moves the valence edge, and this design may miss by another amount.", "quench_ps": 13.8, "partly_crystallised": false, "strongest_bragg_peak_of_the_cations": 0.275, "barriers_ev": {"electrons": 1.412, "holes": 0.729}, "r2scan_gap_at_one_k_point_ev": 2.403, "largest_force_left_ev_angstrom": 0.102, "structure_from_learned_potential": {"lattice_angstrom": [[9.567, 5.524, 0.0], [-9.567, 5.524, 0.0], [0.0, 0.0, 44.442]], "sites_fractional": [["Ga", 0.998, 0.4921, 0.6308], ["Ga", 0.163, 0.825, 0.6298], ["Ga", 0.002, 0.9986, 0.631], ["Ga", 0.1666, 0.3306, 0.6311], ["Ga", 0.3357, 0.6613, 0.6302], ["Ga", 0.333, 0.1572, 0.6318], ["Ga", 0.4966, 0.4922, 0.6324], ["Ga", 0.6722, 0.8296, 0.6294], ["Ga", 0.5023, 0.9931, 0.6293], ["Ga", 0.6657, 0.3287, 0.6315], ["Ga", 0.8332, 0.6622, 0.6322], ["Ga", 0.8365, 0.1639, 0.6316], ["N", 0.1657, 0.6595, 0.6171], ["N", 0.3331, 0.9914, 0.6167], ["N", 0.1704, 0.1642, 0.6174], ["N", 0.3343, 0.4947, 0.6164], ["N", 0.5037, 0.8297, 0.6155], ["N", 0.4991, 0.3258, 0.6172], ["N", 0.6658, 0.6576, 0.6174], ["N", 0.837, 0.9997, 0.6164], ["N", 0.6671, 0.1635, 0.6174], ["N", 0.831, 0.4955, 0.6175], ["N", 0.9976, 0.8279, 0.6166], ["N", 0.9988, 0.3284, 0.6158], ["Ga", 0.1666, 0.6655, 0.5729], ["Ga", 0.3334, 0.9993, 0.5727], ["Ga", 0.1674, 0.1667, 0.5733], ["Ga", 0.3337, 0.4991, 0.5729], ["Ga", 0.5004, 0.8328, 0.5723], ["Ga", 0.4999, 0.3325, 0.5733], ["Ga", 0.6664, 0.6646, 0.5732], ["Ga", 0.8342, 0.0006, 0.5727], ["Ga", 0.6673, 0.1668, 0.573], ["Ga", 0.8329, 0.4996, 0.5732], ["Ga", 0.9992, 0.8325, 0.5728], ["Ga", 0.9998, 0.3326, 0.5727], ["N", 0.0, 0.5, 0.5585], ["N", 0.1667, 0.8333, 0.5585], ["N", 0.0, 0.0, 0.5585], ["N", 0.1667, 0.3333, 0.5585], ["N", 0.3333, 0.6667, 0.5585], ["N", 0.3333, 0.1667, 0.5585], ["N", 0.5, 0.5, 0.5585], ["N", 0.6667, 0.8333, 0.5585], ["N", 0.5, 0.0, 0.5585], ["N", 0.6667, 0.3333, 0.5585], ["N", 0.8333, 0.6667, 0.5585], ["N", 0.8333, 0.1667, 0.5585], ["Ga", 0.0, 0.5, 0.5144], ["Ga", 0.1667, 0.8333, 0.5144], ["Ga", 0.0, 0.0, 0.5144], ["Ga", 0.1667, 0.3333, 0.5144], ["Ga", 0.3333, 0.6667, 0.5144], ["Ga", 0.3333, 0.1667, 0.5144], ["Ga", 0.5, 0.5, 0.5144], ["Ga", 0.6667, 0.8333, 0.5144], ["Ga", 0.5, 0.0, 0.5144], ["Ga", 0.6667, 0.3333, 0.5144], ["Ga", 0.8333, 0.6667, 0.5144], ["Ga", 0.8333, 0.1667, 0.5144], ["N", 0.1667, 0.6667, 0.5], ["N", 0.3333, 1.0, 0.5], ["N", 0.1667, 0.1667, 0.5], ["N", 0.3333, 0.5, 0.5], ["N", 0.5, 0.8333, 0.5], ["N", 0.5, 0.3333, 0.5], ["N", 0.6667, 0.6667, 0.5], ["N", 0.8333, 1.0, 0.5], ["N", 0.6667, 0.1667, 0.5], ["N", 0.8333, 0.5, 0.5], ["N", 0.0, 0.8333, 0.5], ["N", 1.0, 0.3333, 0.5], ["Ga", 0.1667, 0.6667, 0.456], ["Ga", 0.3333, 1.0, 0.456], ["Ga", 0.1667, 0.1667, 0.456], ["Ga", 0.3333, 0.5, 0.456], ["Ga", 0.5, 0.8333, 0.456], ["Ga", 0.5, 0.3333, 0.456], ["Ga", 0.6667, 0.6667, 0.456], ["Ga", 0.8333, 1.0, 0.456], ["Ga", 0.6667, 0.1667, 0.456], ["Ga", 0.8333, 0.5, 0.456], ["Ga", 0.0, 0.8333, 0.456], ["Ga", 1.0, 0.3333, 0.456], ["N", 0.0, 0.5, 0.4416], ["N", 0.1667, 0.8333, 0.4416], ["N", 0.0, 0.0, 0.4416], ["N", 0.1667, 0.3333, 0.4416], ["N", 0.3333, 0.6667, 0.4416], ["N", 0.3333, 0.1667, 0.4416], ["N", 0.5, 0.5, 0.4416], ["N", 0.6667, 0.8333, 0.4416], ["N", 0.5, 0.0, 0.4416], ["N", 0.6667, 0.3333, 0.4416], ["N", 0.8333, 0.6667, 0.4416], ["N", 0.8333, 0.1667, 0.4416], ["Ga", 0.0, 0.5, 0.3976], ["Ga", 0.1667, 0.8333, 0.3976], ["Ga", 0.0, 0.0, 0.3976], ["Ga", 0.1667, 0.3333, 0.3976], ["Ga", 0.3333, 0.6667, 0.3976], ["Ga", 0.3333, 0.1667, 0.3976], ["Ga", 0.5, 0.5, 0.3976], ["Ga", 0.6667, 0.8333, 0.3976], ["Ga", 0.5, 0.0, 0.3976], ["Ga", 0.6667, 0.3333, 0.3976], ["Ga", 0.8333, 0.6667, 0.3976], ["Ga", 0.8333, 0.1667, 0.3976], ["N", 0.1667, 0.6667, 0.3832], ["N", 0.3333, 1.0, 0.3832], ["N", 0.1667, 0.1667, 0.3832], ["N", 0.3333, 0.5, 0.3832], ["N", 0.5, 0.8333, 0.3832], ["N", 0.5, 0.3333, 0.3832], ["N", 0.6667, 0.6667, 0.3832], ["N", 0.8333, 1.0, 0.3832], ["N", 0.6667, 0.1667, 0.3832], ["N", 0.8333, 0.5, 0.3832], ["N", 0.0, 0.8333, 0.3832], ["N", 1.0, 0.3333, 0.3832], ["H", 0.3333, 1.0, 0.3602], ["H", 0.1667, 0.1667, 0.3602], ["H", 0.3333, 0.5, 0.3602], ["H", 0.5, 0.8333, 0.3602], ["H", 0.6667, 0.6667, 0.3602], ["H", 0.6667, 0.1667, 0.3602], ["H", 0.8333, 0.5, 0.3602], ["H", 0.0, 0.8333, 0.3602], ["H", 1.0, 0.3333, 0.3602], ["Ga", 0.9981, 0.5029, 0.0019], ["Ga", 0.166, 0.838, 0.0005], ["Ga", 0.0023, 0.0051, 0.0027], ["Ga", 0.1686, 0.3394, 0.0014], ["Ga", 0.332, 0.6699, 0.9986], ["Ga", 0.3328, 0.1726, 0.9992], ["Ga", 0.5001, 0.5067, 0.0004], ["Ga", 0.6696, 0.838, 0.9996], ["Ga", 0.5032, 0.0089, 0.0008], ["Ga", 0.6636, 0.3368, 0.9994], ["Ga", 0.8352, 0.6726, 0.0001], ["Ga", 0.8368, 0.1726, 0.0009], ["N", 0.167, 0.6705, 0.0147], ["N", 0.3353, 0.0072, 0.0142], ["N", 0.1687, 0.1715, 0.0156], ["N", 0.3363, 0.508, 0.015], ["N", 0.5014, 0.8386, 0.0131], ["N", 0.4996, 0.3387, 0.014], ["N", 0.6684, 0.6712, 0.0143], ["N", 0.8331, 0.0038, 0.0147], ["N", 0.6683, 0.1735, 0.0146], ["N", 0.8295, 0.5028, 0.0139], ["N", 0.0, 0.8363, 0.0152], ["N", 0.9998, 0.3375, 0.0157], ["Ga", 0.1674, 0.6673, 0.0584], ["Ga", 0.3336, 0.0013, 0.0583], ["Ga", 0.1677, 0.1675, 0.0589], ["Ga", 0.3339, 0.5013, 0.0585], ["Ga", 0.5, 0.8336, 0.0578], ["Ga", 0.4999, 0.3338, 0.0581], ["Ga", 0.667, 0.6671, 0.0583], ["Ga", 0.8329, 0.0003, 0.0586], ["Ga", 0.6669, 0.1677, 0.0585], ["Ga", 0.8325, 0.5001, 0.0583], ["Ga", 0.0002, 0.8333, 0.0589], ["Ga", 0.0, 0.3337, 0.059], ["N", 0.0, 0.5, 0.0728], ["N", 0.1667, 0.8333, 0.0728], ["N", 0.0, 0.0, 0.0728], ["N", 0.1667, 0.3333, 0.0728], ["N", 0.3333, 0.6667, 0.0728], ["N", 0.3333, 0.1667, 0.0728], ["N", 0.5, 0.5, 0.0728], ["N", 0.6667, 0.8333, 0.0728], ["N", 0.5, 0.0, 0.0728], ["N", 0.6667, 0.3333, 0.0728], ["N", 0.8333, 0.6667, 0.0728], ["N", 0.8333, 0.1667, 0.0728], ["Ga", 0.0, 0.5, 0.1169], ["Ga", 0.1667, 0.8333, 0.1169], ["Ga", 0.0, 0.0, 0.1169], ["Ga", 0.1667, 0.3333, 0.1169], ["Ga", 0.3333, 0.6667, 0.1169], ["Ga", 0.3333, 0.1667, 0.1169], ["Ga", 0.5, 0.5, 0.1169], ["Ga", 0.6667, 0.8333, 0.1169], ["Ga", 0.5, 0.0, 0.1169], ["Ga", 0.6667, 0.3333, 0.1169], ["Ga", 0.8333, 0.6667, 0.1169], ["Ga", 0.8333, 0.1667, 0.1169], ["N", 0.1667, 0.6667, 0.1313], ["N", 0.3333, 1.0, 0.1313], ["N", 0.1667, 0.1667, 0.1313], ["N", 0.3333, 0.5, 0.1313], ["N", 0.5, 0.8333, 0.1313], ["N", 0.5, 0.3333, 0.1313], ["N", 0.6667, 0.6667, 0.1313], ["N", 0.8333, 1.0, 0.1313], ["N", 0.6667, 0.1667, 0.1313], ["N", 0.8333, 0.5, 0.1313], ["N", 0.0, 0.8333, 0.1313], ["N", 1.0, 0.3333, 0.1313], ["Ga", 0.1667, 0.6667, 0.1753], ["Ga", 0.3333, 1.0, 0.1753], ["Ga", 0.1667, 0.1667, 0.1753], ["Ga", 0.3333, 0.5, 0.1753], ["Ga", 0.5, 0.8333, 0.1753], ["Ga", 0.5, 0.3333, 0.1753], ["Ga", 0.6667, 0.6667, 0.1753], ["Ga", 0.8333, 1.0, 0.1753], ["Ga", 0.6667, 0.1667, 0.1753], ["Ga", 0.8333, 0.5, 0.1753], ["Ga", 0.0, 0.8333, 0.1753], ["Ga", 1.0, 0.3333, 0.1753], ["N", 0.0, 0.5, 0.1897], ["N", 0.1667, 0.8333, 0.1897], ["N", 0.0, 0.0, 0.1897], ["N", 0.1667, 0.3333, 0.1897], ["N", 0.3333, 0.6667, 0.1897], ["N", 0.3333, 0.1667, 0.1897], ["N", 0.5, 0.5, 0.1897], ["N", 0.6667, 0.8333, 0.1897], ["N", 0.5, 0.0, 0.1897], ["N", 0.6667, 0.3333, 0.1897], ["N", 0.8333, 0.6667, 0.1897], ["N", 0.8333, 0.1667, 0.1897], ["Ga", 0.0, 0.5, 0.2338], ["Ga", 0.1667, 0.8333, 0.2338], ["Ga", 0.0, 0.0, 0.2338], ["Ga", 0.1667, 0.3333, 0.2338], ["Ga", 0.3333, 0.6667, 0.2338], ["Ga", 0.3333, 0.1667, 0.2338], ["Ga", 0.5, 0.5, 0.2338], ["Ga", 0.6667, 0.8333, 0.2338], ["Ga", 0.5, 0.0, 0.2338], ["Ga", 0.6667, 0.3333, 0.2338], ["Ga", 0.8333, 0.6667, 0.2338], ["Ga", 0.8333, 0.1667, 0.2338], ["N", 0.1667, 0.6667, 0.2482], ["N", 0.3333, 1.0, 0.2482], ["N", 0.1667, 0.1667, 0.2482], ["N", 0.3333, 0.5, 0.2482], ["N", 0.5, 0.8333, 0.2482], ["N", 0.5, 0.3333, 0.2482], ["N", 0.6667, 0.6667, 0.2482], ["N", 0.8333, 1.0, 0.2482], ["N", 0.6667, 0.1667, 0.2482], ["N", 0.8333, 0.5, 0.2482], ["N", 0.0, 0.8333, 0.2482], ["N", 1.0, 0.3333, 0.2482], ["H", 0.3333, 1.0, 0.2711], ["H", 0.1667, 0.1667, 0.2711], ["H", 0.3333, 0.5, 0.2711], ["H", 0.5, 0.8333, 0.2711], ["H", 0.6667, 0.6667, 0.2711], ["H", 0.6667, 0.1667, 0.2711], ["H", 0.8333, 0.5, 0.2711], ["H", 0.0, 0.8333, 0.2711], ["H", 1.0, 0.3333, 0.2711], ["Hf", 0.4381, 0.8696, 0.8105], ["O", 0.0787, 0.6281, 0.9104], ["O", 0.1049, 0.2978, 0.85], ["O", 0.0118, 0.989, 0.6717], ["Hf", 0.9824, 0.8605, 0.7731], ["Hf", 0.9285, 0.1673, 0.8793], ["N", 0.5443, 0.1891, 0.8832], ["O", 0.5079, 0.0272, 0.9575], ["Hf", 0.7689, 0.1828, 0.8067], ["O", 0.1586, 0.8292, 0.672], ["O", 0.0914, 0.3147, 0.9056], ["O", 0.6721, 0.2088, 0.7721], ["O", 0.3454, 0.2573, 0.7351], ["O", 0.6434, 0.2871, 0.826], ["Hf", 0.0406, 0.9532, 0.8621], ["O", 0.4497, 0.4002, 0.8465], ["O", 0.8257, 0.1706, 0.6731], ["O", 0.6864, 0.8254, 0.67], ["O", 0.1451, 0.3406, 0.6709], ["Hf", 0.864, 0.8609, 0.9313], ["O", 0.3116, 0.8978, 0.8956], ["O", 0.2732, 0.5724, 0.8976], ["N", 0.6368, 0.9853, 0.8268], ["N", 0.8806, 0.8736, 0.7311], ["Hf", 0.4199, 0.1906, 0.8432], ["O", 0.3885, 0.7874, 0.8524], ["O", 0.6488, 0.4443, 0.7277], ["Hf", 0.9981, 0.8482, 0.6975], ["O", 0.9711, 0.472, 0.6719], ["Hf", 0.7596, 0.8818, 0.818], ["Hf", 0.9535, 0.6668, 0.8272], ["O", 0.5027, 0.8576, 0.9112], ["O", 0.8278, 0.5096, 0.793], ["O", 0.1368, 0.0615, 0.772], ["O", 0.6314, 0.6908, 0.8388], ["O", 0.5374, 0.6814, 0.7289], ["Hf", 0.7358, 0.3447, 0.8697], ["O", 0.0606, 0.739, 0.786], ["O", 0.0738, 0.5686, 0.8396], ["O", 0.3145, 0.2788, 0.9053], ["O", 0.473, 0.1176, 0.7225], ["O", 0.8957, 0.0205, 0.8484], ["Hf", 0.6902, 0.1833, 0.9338], ["Hf", 0.531, 0.8012, 0.6935], ["Hf", 0.8482, 0.5013, 0.7028], ["O", 0.0068, 0.0104, 0.9611], ["O", 0.3656, 0.9338, 0.7772], ["Hf", 0.6285, 0.3538, 0.7841], ["O", 0.8523, 0.2702, 0.8488], ["O", 0.7275, 0.0931, 0.8959], ["O", 0.8902, 0.6504, 0.7383], ["O", 0.6627, 0.3233, 0.6763], ["O", 0.8367, 0.0534, 0.7852], ["O", 0.0116, 0.2004, 0.7302], ["Hf", 0.4774, 0.3096, 0.6986], ["O", 0.2657, 0.3952, 0.7919], ["Hf", 0.1461, 0.1854, 0.9355], ["Hf", 0.6832, 0.6255, 0.8789], ["Hf", 0.0512, 0.3772, 0.7025], ["O", 0.642, 0.3262, 0.9561], ["Hf", 0.339, 0.6473, 0.7497], ["O", 0.8384, 0.3657, 0.9099], ["O", 0.0928, 0.7966, 0.8586], ["O", 0.8541, 0.6888, 0.9577], ["O", 0.3684, 0.6787, 0.6702], ["O", 0.8192, 0.1734, 0.9598], ["O", 0.8579, 0.6614, 0.6756], ["O", 0.7889, 0.5428, 0.8542], ["O", 0.5118, 0.9814, 0.6732], ["Hf", 0.1441, 0.4925, 0.936], ["Hf", 0.6791, 0.1583, 0.6994], ["O", 0.3316, 0.2046, 0.9575], ["Hf", 0.2004, 0.2889, 0.7531], ["Hf", 0.3284, 0.9403, 0.6971], ["Hf", 0.4633, 0.5395, 0.8134], ["O", 0.6814, 0.8225, 0.9575], ["O", 0.4841, 0.4514, 0.6729], ["Hf", 0.2028, 0.7035, 0.8733], ["O", 0.4903, 0.5379, 0.9002], ["N", 0.3284, 0.6735, 0.955], ["Hf", 0.5185, 0.983, 0.8743], ["O", 0.8314, 0.319, 0.7217], ["O", 0.6825, 0.4737, 0.9069], ["O", 0.3163, 0.5402, 0.8402], ["N", 0.2313, 0.4582, 0.7307], ["O", 0.1827, 0.8537, 0.9598], ["N", 0.9949, 0.0336, 0.9025], ["N", 0.9356, 0.8432, 0.821], ["Hf", 0.127, 0.4357, 0.8179], ["O", 0.5704, 0.5093, 0.7788], ["O", 0.4654, 0.7114, 0.7896], ["Hf", 0.3264, 0.0727, 0.7597], ["Hf", 0.284, 0.4114, 0.8769], ["O", 0.5067, 0.5185, 0.9577], ["Hf", 0.4925, 0.3673, 0.9314], ["Hf", 0.5122, 0.6993, 0.9295], ["O", 0.3562, 0.1332, 0.6731], ["Hf", 0.8409, 0.0256, 0.7409], ["O", 0.6653, 0.9904, 0.7219], ["O", 0.6962, 0.7871, 0.9021], ["O", 0.9626, 0.3557, 0.7887], ["Hf", 0.6894, 0.6452, 0.7441], ["O", 0.4094, 0.0098, 0.8368], ["O", 0.1918, 0.6013, 0.7823], ["Hf", 0.3389, 0.8618, 0.9383], ["O", 0.3642, 0.8019, 0.7219], ["O", 0.4211, 0.215, 0.7942], ["N", 0.1589, 0.3449, 0.9602], ["O", 0.8892, 0.7322, 0.9004], ["Hf", 0.8887, 0.5669, 0.9277], ["O", 0.9888, 0.5068, 0.9601], ["O", 0.7588, 0.7771, 0.7795], ["Hf", 0.999, 0.5476, 0.7666], ["O", 0.0464, 0.5549, 0.7238], ["O", 0.1791, 0.9305, 0.7268], ["O", 0.2184, 0.1071, 0.8513]]}, "structure_after_r2scan": {"lattice_angstrom": [[9.567, 5.524, 0.0], [-9.567, 5.524, 0.0], [0.0, 0.0, 44.442]], "sites_fractional": [["Ga", 0.9978, 0.4931, 0.6309], ["Ga", 0.1632, 0.8266, 0.6298], ["Ga", 0.0018, 0.0002, 0.631], ["Ga", 0.1662, 0.3319, 0.6312], ["Ga", 0.336, 0.6626, 0.6303], ["Ga", 0.3332, 0.1587, 0.6318], ["Ga", 0.4965, 0.4936, 0.6323], ["Ga", 0.6719, 0.8306, 0.6296], ["Ga", 0.502, 0.9939, 0.6296], ["Ga", 0.6654, 0.3299, 0.6317], ["Ga", 0.8337, 0.6638, 0.6322], ["Ga", 0.836, 0.1652, 0.632], ["N", 0.1657, 0.6609, 0.6172], ["N", 0.3333, 0.9926, 0.6167], ["N", 0.1704, 0.1654, 0.6174], ["N", 0.3341, 0.4959, 0.6164], ["N", 0.504, 0.8311, 0.6156], ["N", 0.4992, 0.3271, 0.6172], ["N", 0.6663, 0.659, 0.6174], ["N", 0.8366, 0.0008, 0.6165], ["N", 0.6669, 0.1646, 0.6176], ["N", 0.831, 0.4966, 0.6175], ["N", 0.9979, 0.8296, 0.6166], ["N", 0.9983, 0.3293, 0.6159], ["Ga", 0.1666, 0.6656, 0.573], ["Ga", 0.3335, 0.9994, 0.5728], ["Ga", 0.1675, 0.167, 0.5733], ["Ga", 0.3336, 0.4992, 0.573], ["Ga", 0.5005, 0.8331, 0.5723], ["Ga", 0.4999, 0.3327, 0.5734], ["Ga", 0.6664, 0.6649, 0.5733], ["Ga", 0.8341, 0.0008, 0.5729], ["Ga", 0.6672, 0.1669, 0.5732], ["Ga", 0.8328, 0.4997, 0.5733], ["Ga", 0.9991, 0.8327, 0.5729], ["Ga", 0.9998, 0.3327, 0.5728], ["N", 0.0, 0.5, 0.5585], ["N", 0.1667, 0.8333, 0.5585], ["N", 0.0, 0.0, 0.5585], ["N", 0.1667, 0.3333, 0.5585], ["N", 0.3333, 0.6667, 0.5585], ["N", 0.3333, 0.1667, 0.5585], ["N", 0.5, 0.5, 0.5585], ["N", 0.6667, 0.8333, 0.5585], ["N", 0.5, 0.0, 0.5585], ["N", 0.6667, 0.3333, 0.5585], ["N", 0.8333, 0.6667, 0.5585], ["N", 0.8333, 0.1667, 0.5585], ["Ga", 0.0, 0.5, 0.5144], ["Ga", 0.1667, 0.8333, 0.5144], ["Ga", 0.0, 0.0, 0.5144], ["Ga", 0.1667, 0.3333, 0.5144], ["Ga", 0.3333, 0.6667, 0.5144], ["Ga", 0.3333, 0.1667, 0.5144], ["Ga", 0.5, 0.5, 0.5144], ["Ga", 0.6667, 0.8333, 0.5144], ["Ga", 0.5, 0.0, 0.5144], ["Ga", 0.6667, 0.3333, 0.5144], ["Ga", 0.8333, 0.6667, 0.5144], ["Ga", 0.8333, 0.1667, 0.5144], ["N", 0.1667, 0.6667, 0.5], ["N", 0.3333, 1.0, 0.5], ["N", 0.1667, 0.1667, 0.5], ["N", 0.3333, 0.5, 0.5], ["N", 0.5, 0.8333, 0.5], ["N", 0.5, 0.3333, 0.5], ["N", 0.6667, 0.6667, 0.5], ["N", 0.8333, 1.0, 0.5], ["N", 0.6667, 0.1667, 0.5], ["N", 0.8333, 0.5, 0.5], ["N", 0.0, 0.8333, 0.5], ["N", 1.0, 0.3333, 0.5], ["Ga", 0.1667, 0.6667, 0.456], ["Ga", 0.3333, 1.0, 0.456], ["Ga", 0.1667, 0.1667, 0.456], ["Ga", 0.3333, 0.5, 0.456], ["Ga", 0.5, 0.8333, 0.456], ["Ga", 0.5, 0.3333, 0.456], ["Ga", 0.6667, 0.6667, 0.456], ["Ga", 0.8333, 1.0, 0.456], ["Ga", 0.6667, 0.1667, 0.456], ["Ga", 0.8333, 0.5, 0.456], ["Ga", 0.0, 0.8333, 0.456], ["Ga", 1.0, 0.3333, 0.456], ["N", 0.0, 0.5, 0.4416], ["N", 0.1667, 0.8333, 0.4416], ["N", 0.0, 0.0, 0.4416], ["N", 0.1667, 0.3333, 0.4416], ["N", 0.3333, 0.6667, 0.4416], ["N", 0.3333, 0.1667, 0.4416], ["N", 0.5, 0.5, 0.4416], ["N", 0.6667, 0.8333, 0.4416], ["N", 0.5, 0.0, 0.4416], ["N", 0.6667, 0.3333, 0.4416], ["N", 0.8333, 0.6667, 0.4416], ["N", 0.8333, 0.1667, 0.4416], ["Ga", 0.0, 0.5, 0.3976], ["Ga", 0.1667, 0.8333, 0.3976], ["Ga", 0.0, 0.0, 0.3976], ["Ga", 0.1667, 0.3333, 0.3976], ["Ga", 0.3333, 0.6667, 0.3976], ["Ga", 0.3333, 0.1667, 0.3976], ["Ga", 0.5, 0.5, 0.3976], ["Ga", 0.6667, 0.8333, 0.3976], ["Ga", 0.5, 0.0, 0.3976], ["Ga", 0.6667, 0.3333, 0.3976], ["Ga", 0.8333, 0.6667, 0.3976], ["Ga", 0.8333, 0.1667, 0.3976], ["N", 0.1667, 0.6667, 0.3832], ["N", 0.3333, 1.0, 0.3832], ["N", 0.1667, 0.1667, 0.3832], ["N", 0.3333, 0.5, 0.3832], ["N", 0.5, 0.8333, 0.3832], ["N", 0.5, 0.3333, 0.3832], ["N", 0.6667, 0.6667, 0.3832], ["N", 0.8333, 1.0, 0.3832], ["N", 0.6667, 0.1667, 0.3832], ["N", 0.8333, 0.5, 0.3832], ["N", 0.0, 0.8333, 0.3832], ["N", 1.0, 0.3333, 0.3832], ["H", 0.3333, 1.0, 0.3602], ["H", 0.1667, 0.1667, 0.3602], ["H", 0.3333, 0.5, 0.3602], ["H", 0.5, 0.8333, 0.3602], ["H", 0.6667, 0.6667, 0.3602], ["H", 0.6667, 0.1667, 0.3602], ["H", 0.8333, 0.5, 0.3602], ["H", 0.0, 0.8333, 0.3602], ["H", 1.0, 0.3333, 0.3602], ["Ga", 0.9969, 0.5021, 0.0017], ["Ga", 0.1653, 0.8372, 0.0006], ["Ga", 0.0014, 0.0042, 0.0023], ["Ga", 0.1672, 0.3388, 0.001], ["Ga", 0.3304, 0.6684, 0.9983], ["Ga", 0.3317, 0.172, 0.999], ["Ga", 0.4994, 0.5058, 0.0002], ["Ga", 0.6684, 0.8368, 0.9995], ["Ga", 0.5019, 0.008, 0.0005], ["Ga", 0.6627, 0.336, 0.9992], ["Ga", 0.8343, 0.6719, 0.0001], ["Ga", 0.8358, 0.1716, 0.0007], ["N", 0.1657, 0.6695, 0.0147], ["N", 0.3347, 0.0069, 0.0142], ["N", 0.1677, 0.1708, 0.0153], ["N", 0.3355, 0.5069, 0.0149], ["N", 0.5003, 0.8379, 0.013], ["N", 0.4989, 0.3379, 0.0138], ["N", 0.6675, 0.6704, 0.0143], ["N", 0.8323, 0.0029, 0.0146], ["N", 0.6673, 0.1728, 0.0144], ["N", 0.8286, 0.502, 0.014], ["N", 0.9994, 0.8359, 0.0152], ["N", 0.9985, 0.3369, 0.0156], ["Ga", 0.1673, 0.6671, 0.0583], ["Ga", 0.3336, 0.0014, 0.0581], ["Ga", 0.1675, 0.1675, 0.0587], ["Ga", 0.3338, 0.5013, 0.0584], ["Ga", 0.4998, 0.8335, 0.0576], ["Ga", 0.4997, 0.3338, 0.058], ["Ga", 0.6668, 0.667, 0.0582], ["Ga", 0.8328, 0.0002, 0.0585], ["Ga", 0.6668, 0.1677, 0.0583], ["Ga", 0.8323, 0.5001, 0.0582], ["Ga", 0.0001, 0.8333, 0.0588], ["Ga", 0.9999, 0.3336, 0.0589], ["N", 0.0, 0.5, 0.0728], ["N", 0.1667, 0.8333, 0.0728], ["N", 0.0, 0.0, 0.0728], ["N", 0.1667, 0.3333, 0.0728], ["N", 0.3333, 0.6667, 0.0728], ["N", 0.3333, 0.1667, 0.0728], ["N", 0.5, 0.5, 0.0728], ["N", 0.6667, 0.8333, 0.0728], ["N", 0.5, 0.0, 0.0728], ["N", 0.6667, 0.3333, 0.0728], ["N", 0.8333, 0.6667, 0.0728], ["N", 0.8333, 0.1667, 0.0728], ["Ga", 0.0, 0.5, 0.1169], ["Ga", 0.1667, 0.8333, 0.1169], ["Ga", 0.0, 0.0, 0.1169], ["Ga", 0.1667, 0.3333, 0.1169], ["Ga", 0.3333, 0.6667, 0.1169], ["Ga", 0.3333, 0.1667, 0.1169], ["Ga", 0.5, 0.5, 0.1169], ["Ga", 0.6667, 0.8333, 0.1169], ["Ga", 0.5, 0.0, 0.1169], ["Ga", 0.6667, 0.3333, 0.1169], ["Ga", 0.8333, 0.6667, 0.1169], ["Ga", 0.8333, 0.1667, 0.1169], ["N", 0.1667, 0.6667, 0.1313], ["N", 0.3333, 1.0, 0.1313], ["N", 0.1667, 0.1667, 0.1313], ["N", 0.3333, 0.5, 0.1313], ["N", 0.5, 0.8333, 0.1313], ["N", 0.5, 0.3333, 0.1313], ["N", 0.6667, 0.6667, 0.1313], ["N", 0.8333, 1.0, 0.1313], ["N", 0.6667, 0.1667, 0.1313], ["N", 0.8333, 0.5, 0.1313], ["N", 0.0, 0.8333, 0.1313], ["N", 1.0, 0.3333, 0.1313], ["Ga", 0.1667, 0.6667, 0.1753], ["Ga", 0.3333, 1.0, 0.1753], ["Ga", 0.1667, 0.1667, 0.1753], ["Ga", 0.3333, 0.5, 0.1753], ["Ga", 0.5, 0.8333, 0.1753], ["Ga", 0.5, 0.3333, 0.1753], ["Ga", 0.6667, 0.6667, 0.1753], ["Ga", 0.8333, 1.0, 0.1753], ["Ga", 0.6667, 0.1667, 0.1753], ["Ga", 0.8333, 0.5, 0.1753], ["Ga", 0.0, 0.8333, 0.1753], ["Ga", 1.0, 0.3333, 0.1753], ["N", 0.0, 0.5, 0.1897], ["N", 0.1667, 0.8333, 0.1897], ["N", 0.0, 0.0, 0.1897], ["N", 0.1667, 0.3333, 0.1897], ["N", 0.3333, 0.6667, 0.1897], ["N", 0.3333, 0.1667, 0.1897], ["N", 0.5, 0.5, 0.1897], ["N", 0.6667, 0.8333, 0.1897], ["N", 0.5, 0.0, 0.1897], ["N", 0.6667, 0.3333, 0.1897], ["N", 0.8333, 0.6667, 0.1897], ["N", 0.8333, 0.1667, 0.1897], ["Ga", 0.0, 0.5, 0.2338], ["Ga", 0.1667, 0.8333, 0.2338], ["Ga", 0.0, 0.0, 0.2338], ["Ga", 0.1667, 0.3333, 0.2338], ["Ga", 0.3333, 0.6667, 0.2338], ["Ga", 0.3333, 0.1667, 0.2338], ["Ga", 0.5, 0.5, 0.2338], ["Ga", 0.6667, 0.8333, 0.2338], ["Ga", 0.5, 0.0, 0.2338], ["Ga", 0.6667, 0.3333, 0.2338], ["Ga", 0.8333, 0.6667, 0.2338], ["Ga", 0.8333, 0.1667, 0.2338], ["N", 0.1667, 0.6667, 0.2482], ["N", 0.3333, 1.0, 0.2482], ["N", 0.1667, 0.1667, 0.2482], ["N", 0.3333, 0.5, 0.2482], ["N", 0.5, 0.8333, 0.2482], ["N", 0.5, 0.3333, 0.2482], ["N", 0.6667, 0.6667, 0.2482], ["N", 0.8333, 1.0, 0.2482], ["N", 0.6667, 0.1667, 0.2482], ["N", 0.8333, 0.5, 0.2482], ["N", 0.0, 0.8333, 0.2482], ["N", 1.0, 0.3333, 0.2482], ["H", 0.3333, 1.0, 0.2711], ["H", 0.1667, 0.1667, 0.2711], ["H", 0.3333, 0.5, 0.2711], ["H", 0.5, 0.8333, 0.2711], ["H", 0.6667, 0.6667, 0.2711], ["H", 0.6667, 0.1667, 0.2711], ["H", 0.8333, 0.5, 0.2711], ["H", 0.0, 0.8333, 0.2711], ["H", 1.0, 0.3333, 0.2711], ["Hf", 0.4331, 0.8703, 0.8101], ["O", 0.0729, 0.6259, 0.9103], ["O", 0.1019, 0.2993, 0.8497], ["O", 0.0102, 0.9919, 0.6717], ["Hf", 0.9815, 0.8628, 0.7732], ["Hf", 0.9256, 0.168, 0.879], ["N", 0.5409, 0.1892, 0.8828], ["O", 0.5061, 0.0267, 0.9574], ["Hf", 0.7666, 0.1846, 0.8066], ["O", 0.1589, 0.833, 0.6718], ["O", 0.0893, 0.3133, 0.9054], ["O", 0.6719, 0.2126, 0.7718], ["O", 0.3437, 0.2617, 0.7348], ["O", 0.6415, 0.2894, 0.8259], ["Hf", 0.0382, 0.956, 0.8617], ["O", 0.4515, 0.4041, 0.8466], ["O", 0.8229, 0.1739, 0.6733], ["O", 0.6848, 0.8276, 0.6703], ["O", 0.1431, 0.3411, 0.6709], ["Hf", 0.8609, 0.8595, 0.9309], ["O", 0.3082, 0.8977, 0.8955], ["O", 0.2689, 0.5724, 0.8971], ["N", 0.632, 0.9868, 0.8267], ["N", 0.878, 0.8751, 0.7314], ["Hf", 0.4177, 0.1917, 0.8431], ["O", 0.3809, 0.7876, 0.8516], ["O", 0.6468, 0.4464, 0.7273], ["Hf", 0.9969, 0.8516, 0.6975], ["O", 0.9699, 0.4744, 0.6717], ["Hf", 0.7561, 0.8829, 0.8176], ["Hf", 0.9513, 0.6688, 0.8271], ["O", 0.4994, 0.8566, 0.9108], ["O", 0.8265, 0.5104, 0.7929], ["O", 0.135, 0.0645, 0.7717], ["O", 0.6297, 0.6933, 0.8389], ["O", 0.5344, 0.6826, 0.7293], ["Hf", 0.7328, 0.3459, 0.8693], ["O", 0.0577, 0.7398, 0.786], ["O", 0.0717, 0.5714, 0.8392], ["O", 0.3123, 0.2782, 0.9049], ["O", 0.4719, 0.1209, 0.7224], ["O", 0.8915, 0.0208, 0.8484], ["Hf", 0.6896, 0.1823, 0.9336], ["Hf", 0.5301, 0.8034, 0.694], ["Hf", 0.8477, 0.5046, 0.7028], ["O", 0.0055, 0.0088, 0.9608], ["O", 0.3626, 0.9368, 0.7766], ["Hf", 0.6272, 0.3565, 0.784], ["O", 0.8497, 0.271, 0.8487], ["O", 0.7243, 0.0933, 0.8955], ["O", 0.8878, 0.6526, 0.7378], ["O", 0.6608, 0.3252, 0.6761], ["O", 0.8321, 0.0531, 0.785], ["O", 0.0099, 0.203, 0.7302], ["Hf", 0.4752, 0.3129, 0.6984], ["O", 0.2661, 0.4003, 0.7915], ["Hf", 0.1441, 0.1841, 0.9351], ["Hf", 0.6787, 0.624, 0.8785], ["Hf", 0.0491, 0.3784, 0.7022], ["O", 0.6437, 0.3282, 0.9559], ["Hf", 0.3371, 0.6481, 0.7496], ["O", 0.8365, 0.3638, 0.9097], ["O", 0.0876, 0.7983, 0.859], ["O", 0.8503, 0.6858, 0.958], ["O", 0.369, 0.6823, 0.6701], ["O", 0.8172, 0.1709, 0.9597], ["O", 0.8582, 0.665, 0.6753], ["O", 0.7854, 0.5439, 0.8535], ["O", 0.5101, 0.9833, 0.6731], ["Hf", 0.1395, 0.4901, 0.9354], ["Hf", 0.676, 0.1613, 0.6999], ["O", 0.3305, 0.2044, 0.9575], ["Hf", 0.1978, 0.2906, 0.7533], ["Hf", 0.3267, 0.9417, 0.6973], ["Hf", 0.4624, 0.5426, 0.8134], ["O", 0.6783, 0.8208, 0.9576], ["O", 0.4838, 0.4552, 0.6727], ["Hf", 0.1972, 0.7049, 0.8734], ["O", 0.4866, 0.537, 0.9003], ["N", 0.3262, 0.6723, 0.9548], ["Hf", 0.5157, 0.9832, 0.8736], ["O", 0.83, 0.3228, 0.7216], ["O", 0.678, 0.4697, 0.906], ["O", 0.3149, 0.5415, 0.8402], ["N", 0.2278, 0.4591, 0.7307], ["O", 0.182, 0.8517, 0.9601], ["N", 0.9917, 0.033, 0.9024], ["N", 0.9354, 0.8467, 0.8205], ["Hf", 0.1266, 0.4396, 0.8179], ["O", 0.5698, 0.5116, 0.7789], ["O", 0.4653, 0.714, 0.7898], ["Hf", 0.3256, 0.0774, 0.7594], ["Hf", 0.281, 0.4113, 0.8765], ["O", 0.5053, 0.5168, 0.9577], ["Hf", 0.4896, 0.3661, 0.9309], ["Hf", 0.5097, 0.6984, 0.9292], ["O", 0.3558, 0.1366, 0.6728], ["Hf", 0.8395, 0.0287, 0.7406], ["O", 0.664, 0.9926, 0.7218], ["O", 0.6929, 0.7858, 0.902], ["O", 0.9632, 0.3565, 0.7885], ["Hf", 0.6879, 0.6474, 0.7441], ["O", 0.4041, 0.0105, 0.8364], ["O", 0.1911, 0.6049, 0.7825], ["Hf", 0.3375, 0.8617, 0.938], ["O", 0.3611, 0.8022, 0.7217], ["O", 0.4196, 0.2175, 0.7941], ["N", 0.1564, 0.3445, 0.9598], ["O", 0.8832, 0.728, 0.9008], ["Hf", 0.8832, 0.5635, 0.9279], ["O", 0.9849, 0.5031, 0.9601], ["O", 0.7567, 0.7768, 0.7798], ["Hf", 0.9978, 0.5485, 0.7666], ["O", 0.0449, 0.5577, 0.7238], ["O", 0.1777, 0.9337, 0.7266], ["O", 0.2157, 0.1105, 0.8511]]}, "definitions": "The barrier for holes is the channel's valence edge less the insulator's, and that for electrons is the insulator's conduction edge less the channel's. By our own rule, the glass's valence edge passes over one filled level for every 20 anions, which in oxides usually puts it 0.2 to 0.7 eV under the highest, and with nitrogen can put it further. Its conduction edge passes over up to as many empty levels that are spread over fewer than ten atoms.", "run_times": ["r²SCAN and HSE06 on the channel's crystal (4 atoms): 11 s on 16 vCPUs (Intel Xeon).", "melt, quench and vibrations of the glass with PET-MAD, 6 runs (99 atoms): 1,754 to 2,446 s each on 4 vCPUs (AMD EPYC).", "r²SCAN relaxation of the glass in the DFT code, 6 runs (99 atoms): 129 to 827 s each on 16 vCPUs (AMD EPYC, Intel Xeon).", "levels of the glass in the DFT code, once with HSE06 and twice with dielectric-dependent PBE0, 6 runs (99 atoms): 423 to 873 s each on 16 vCPUs (AMD EPYC, Intel Xeon).", "melt and quench of the insulator on the channel with PET-MAD, 10 runs (284 atoms): 1,059 to 1,994 s each on 16 vCPUs (AMD EPYC).", "r²SCAN relaxation of the stack in the DFT code, 10 runs (374 atoms): 414 to 840 s each on 16 vCPUs (AMD EPYC, Intel Xeon)."]}